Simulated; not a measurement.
{"formula": "CsCePdS3", "space_group": "P2_1/m", "property": "band gap", "method": {"name": "HSE06, without phonons or spin–orbit coupling", "program": "dft", "known_error": "In our tests HSE06 closed several narrow gaps, of up to 0.3 eV, and an optical one of 0.75 eV. A zero can also be false where the real crystal has a lower symmetry."}, "notes": ["The calculation keeps the crystal's symmetry, so it could miss a gap that needs orbitals or charges to order, or atoms to pair.", "The remaining notes are on the crystal's structure and ground state.", "r²SCAN leaves the 4f electron of trivalent Ce at the Fermi level, which can make an insulator a metal. A partly filled 4f shell has several states in r²SCAN, and a calculation can end in one that is up to 0.1 eV per atom above the lowest."], "values": {"band_gap_eV": 0.0}, "structure": {"cell": {"a": 9.058, "b": 4.135, "c": 9.677, "beta": 110.61}, "sites": [["Cs", "2e", 0.2172, 0.25, 0.253], ["Ce", "2e", 0.6881, 0.25, 0.1529], ["Pd", "2e", 0.0893, 0.25, 0.5802], ["S", "2e", 0.1261, 0.25, 0.8623], ["S", "2e", 0.5221, 0.25, 0.8507], ["S", "2e", 0.8023, 0.25, 0.4526]], "relaxed_in": "r²SCAN+rVV10", "starting_structure": "a calculated one from the Alexandria database"}, "ground_state": {"method": "r²SCAN+rVV10", "program": "dft", "energy_above_hull_meV_per_atom": 89, "band_gap_eV": 0.0, "magnetic_order": "none"}, "run_times": {"this_property": ["HSE06 single point with band energies (12 atoms, 48 k-points, bands at 7 k-points): 3.2 min on 16 vCPUs (AMD EPYC).", "HSE06 single point (12 atoms, 48 k-points): 1.7 min on 16 vCPUs (Intel Xeon).", "Together these used 78 vCPU-minutes."]}}